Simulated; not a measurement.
{"formula": "Cs2Ag2MgBr6", "space_group": "R-3m", "property": "band gap", "method": {"name": "HSE06, without phonons or spin–orbit coupling, but for the values that name the coupling", "program": "dft", "known_error": "In our tests on 80 compounds of Cu or Ag, HSE06 missed the measured gap by 0.35 eV on average, and was usually too narrow."}, "values": {"band_gap_eV": 3.17, "gap_type": "direct", "valence_top_at": "Γ", "conduction_bottom_at": "Γ", "least_direct_gap_eV": 3.17, "band_gap_with_spin_orbit_eV": 3.11}, "structure": {"cell": {"a": 8.053, "c": 19.495}, "sites": [["Cs", "6c", 0, 0, 0.241], ["Ag", "6c", 0, 0, 0.4263], ["Mg", "3a", 0, 0, 0], ["Br", "18h", 0.1494, 0.8506, 0.0849]], "relaxed_in": "r²SCAN+rVV10", "starting_structure": "a calculated one from the Alexandria database"}, "ground_state": {"method": "r²SCAN+rVV10", "program": "dft", "energy_above_hull_meV_per_atom": 74, "band_gap_eV": 2.48, "magnetic_order": "none"}, "notes_on_the_results": {"notes": ["The gap with spin–orbit coupling is HSE06's, less the 0.06 eV that the coupling takes from the gap in r²SCAN on this structure."]}, "run_times": {"this_property": ["HSE06 single point with band energies (11 atoms, 3×3×3 k-mesh, bands at 3 k-points): 21 s on 16 vCPUs (Intel Xeon).", "r²SCAN single point, 2 runs (11 atoms): 6 s (3×3×3 k-mesh) and 11 s (5×5×5 k-mesh) on 4 vCPUs (Intel Xeon).", "r²SCAN single point with band energies, 2 runs (11 atoms, 3×3×3 k-mesh): 7 s (bands at 3 k-points) and 14 s (bands at 42 k-points) on 4 vCPUs (Intel Xeon).", "r²SCAN+SOC single point with band energies (11 atoms, 3×3×3 k-mesh, with a search for the band edges over many further k-points): 7 s on 16 vCPUs (Intel Xeon).", "Together these used 10 vCPU-minutes.", "Of these, the runs added for a study of the band edges with spin–orbit coupling (methods run: r²SCAN, r²SCAN+SOC) used 4.4 vCPU-minutes.", "A calculation may also rest on runs that weren't added for it."]}}